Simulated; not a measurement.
{"formula": "Ga2TeSe4", "space_group": "I4/m", "property": "band gap under pressure", "method": {"name": "r²SCAN+rVV10, from cells of slightly less and more volume with the shape and atoms relaxed, at 0 K", "program": "dft", "known_error": "In our tests of r²SCAN on nine mostly stiff crystals without moments, the gap's dE/d ln V was on average 1.0 eV from the measured one and its dE/dP 7 meV per GPa, though a soft crystal's error per GPa can be many times that."}, "notes": ["The slopes leave out spin–orbit coupling, which can change them.", "The remaining notes are on the crystal's structure and ground state.", "The gap in r²SCAN+rVV10 is typically 20 to 30% too narrow, by our tests."], "caution": "Some of these results are doubtful; see the notes after them.", "values": {"gap_slope_with_pressure_meV_per_GPa": 7.3, "gap_slope_with_log_volume_eV": -0.19, "least_direct_gap_slope_with_log_volume_eV": 2.03, "hydrostatic_bulk_modulus_GPa": 25.8}, "structure": {"cell": {"a": 7.509, "c": 6.402}, "sites": [["Ga", "4d", 0, 0.5, 0.25], ["Te", "2a", 0, 0, 0], ["Se", "8h", 0.1769, 0.3329, 0]], "relaxed_in": "r²SCAN+rVV10", "starting_structure": "a calculated one, made by putting other elements into a structure from the Materials Project or the Crystallography Open Database and relaxing it with the learned potential PET-OMat"}, "ground_state": {"method": "r²SCAN+rVV10", "program": "dft", "energy_above_hull_meV_per_atom": 0, "band_gap_eV": 1.73, "band_gap_with_spin_orbit_eV": 1.73, "magnetic_order": "none"}, "notes_on_the_results": {"notes": ["With 2% less and more volume (steps of 0.02 in ln V), and the shape and atoms relaxed, the pressure changes by +0.55 and −0.48 GPa, which is a bulk modulus of 25.8 GPa. Each 1% of volume changes a by 0.43% and c by 0.14%.", "The r²SCAN+rVV10 gap changes by +6 meV when squeezed and by −2 meV when stretched, so dE/d ln V is −0.19 eV and dE/dP is 7.3 meV per GPa. The two sides differ, so that slope is rough.", "The least direct gap changes by −39 meV when squeezed and by +42 meV when stretched, so its dE/d ln V is 2.03 eV and its dE/dP is −78.7 meV per GPa.", "A slope of under 1 eV in the volume is within the method's error, so even its sign is unsure."]}, "run_times": {"this_property": ["r²SCAN+rVV10 relaxation in a fixed cell, 5 runs (7 atoms, 6×6×6 k-mesh): from 6 s (1 step) to 11 s (4 steps) on 16 vCPUs (AMD EPYC), summing to 47 s.", "r²SCAN+rVV10 single point with band energies, 3 runs (7 atoms, 45 k-points, bands at 32 k-points): 10 to 11 s each on 4 vCPUs (AMD EPYC), summing to 31 s.", "Together these used 15 vCPU-minutes."]}}